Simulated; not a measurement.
{"formula": "TlNbB2O6", "space_group": "Pna2_1", "property": "electric field gradients and quadrupole couplings", "method": {"name": "r²SCAN", "program": "dft", "known_error": "In our tests on 74 crystals, 83 quadrupole couplings of various elements lay typically 10% from the measured ones, and within 25% four times in five, though small ones can be far off."}, "notes": ["The gradients are for atoms at rest. Vzz is the tensor's principal value of largest size. A coupling is the size of eQVzz/h, for the isotope's tabulated quadrupole moment Q (Stone, IAEA, INDC(NDS)-0833, 2021). A site's number counts its element's sites in the structure's order.", "Spin–orbit coupling is left out, which can move the gradients at and beside Tl. In our tests it moved some heavy elements' by next to nothing, and Bi's in Bi₂Se₃ by over half.", "We haven't compared a gradient at Tl with measurement, so the known error doesn't cover it.", "The remaining notes are on the crystal's structure and ground state.", "In a wide-gap oxide of Ti, V, Nb, Ta, Mo or W, the gap in r²SCAN is typically 0 to 15% below the measured edge of absorption, by our tests.", "With spin–orbit coupling a gap in r²SCAN is usually too narrow, so it needn't be nearer the real one than the gap without."], "caution": "Some of these results are doubtful; see the notes after them.", "values": {"sites": {"Tl": {"Vzz_1e21_V_per_m2": -8.03, "asymmetry": 0.93}, "Nb": {"Vzz_1e21_V_per_m2": 3.12, "asymmetry": 0.35, "isotope": "93Nb", "quadrupole_coupling_size_MHz": 24.1, "highest_NQR_line_MHz": 3.98}, "B1": {"Vzz_1e21_V_per_m2": 2.57, "asymmetry": 0.25, "Vzz_axis": "at 90° to its shortest bond (to O)", "isotope": "11B", "quadrupole_coupling_size_MHz": 2.52, "highest_NQR_line_MHz": 1.27}, "B2": {"Vzz_1e21_V_per_m2": 2.59, "asymmetry": 0.21, "Vzz_axis": "at 89° to its shortest bond (to O)", "isotope": "11B", "quadrupole_coupling_size_MHz": 2.54, "highest_NQR_line_MHz": 1.28}, "O1": {"Vzz_1e21_V_per_m2": -1.24, "asymmetry": 0.62, "isotope": "17O", "quadrupole_coupling_size_MHz": 0.769, "highest_NQR_line_MHz": 0.217}, "O2": {"Vzz_1e21_V_per_m2": 6.16, "asymmetry": 0.54, "isotope": "17O", "quadrupole_coupling_size_MHz": 3.81, "highest_NQR_line_MHz": 1.09}, "O3": {"Vzz_1e21_V_per_m2": 5.09, "asymmetry": 0.66, "isotope": "17O", "quadrupole_coupling_size_MHz": 3.15, "highest_NQR_line_MHz": 0.882}, "O4": {"Vzz_1e21_V_per_m2": 7.88, "asymmetry": 0.44, "isotope": "17O", "quadrupole_coupling_size_MHz": 4.88, "highest_NQR_line_MHz": 1.41}, "O5": {"Vzz_1e21_V_per_m2": 6.03, "asymmetry": 0.77, "isotope": "17O", "quadrupole_coupling_size_MHz": 3.73, "highest_NQR_line_MHz": 1.03}, "O6": {"Vzz_1e21_V_per_m2": 5.51, "asymmetry": 0.66, "isotope": "17O", "quadrupole_coupling_size_MHz": 3.41, "highest_NQR_line_MHz": 0.953}}}, "structure": {"cell": {"a": 7.796, "b": 7.427, "c": 9.462}, "sites": [["Tl", "4a", -0.0071, 0.236, 0], ["Nb", "4a", 0.1622, 0.2613, 0.3869], ["B", "4a", 0.2128, 0.9212, 0.1742], ["B", "4a", 0.2361, 0.0925, 0.6769], ["O", "4a", 0.0633, 0.692, 0.8874], ["O", "4a", 0.1479, 0.0607, 0.2508], ["O", "4a", 0.1551, 0.0896, 0.5504], ["O", "4a", 0.2149, 0.7534, 0.2411], ["O", "4a", 0.2278, 0.4374, 0.2447], ["O", "4a", 0.2321, 0.4423, 0.5394]], "relaxed_in": "r²SCAN", "starting_structure": "a measured one from the Crystallography Open Database"}, "ground_state": {"method": "r²SCAN", "program": "dft", "energy_above_hull_meV_per_atom": 0, "magnetic_order": "none"}, "notes_on_the_results": {"notes": ["By Löwdin's projections, B1's p orbital along the axis of Vzz holds 0.51 electrons, and the two across it 0.63 each on average; B2's p orbital along the axis of Vzz holds 0.51 electrons, and the two across it 0.62 each on average. These counts move charge from anions to cations, so they compare only between sites with like neighbours, and to about 0.03 electron. In our tests an imbalance of under 0.2 electron followed the gradient poorly.", "Where the asymmetry is near 1, Vzz's sign and axis say little.", "The remaining notes are on the crystal's structure and ground state.", "The ground state's band edges weren't searched for again with spin–orbit coupling, so its gap with that may be too wide."]}, "run_times": {"this_property": ["r²SCAN single point with electric field gradients (40 atoms, 72 k-points): 22 s on 16 vCPUs (AMD EPYC).", "r²SCAN single point (40 atoms, 72 k-points): 31 s on 16 vCPUs (AMD EPYC).", "Together these used 14 vCPU-minutes."]}}